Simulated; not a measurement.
{"series": "S replaced by O (1/2 for each (1×1) cell), on bare (0001) faces of the class: layered", "what_changes": "the material, and with it the slab's cell and thickness", "about": "These values are gathered from the members' own records, and the series may have further members that aren't given here. A pair of members is compared in the methods that have both. The methods disagree on it if two put it in opposite orders, each by more than any stated margin, and it's otherwise too close to tell if one is within that margin. Signs are counted likewise. A percentage is null where the mean size is within the margin. Agreement between methods doesn't show that they're right.", "quantities": [{"quantity": "the mean energy of S(surface) + H₂O(g) → O(surface) + H₂S(g), in eV", "methods_and_checks": ["r²SCAN+rVV10, on the lowest structures that a search on learned potentials and DFT's relaxations found. A mean or a change counts from the starting surface. RPBE, rev-vdW-DF2 and HSE06 are single points on the r²SCAN+rVV10 structures and lattice, and of those only rev-vdW-DF2 has dispersion. The cell keeps the untreated lattice, so a modified layer can be strained. Energies have no zero-point, thermal or spin–orbit terms, and none is a barrier. These values haven't been checked against measurements."], "members": [{"member": "a monolayer of MoS₂, at 5.7 per nm²", "note": "The added atoms lie on the surface, and break none of its back bonds.", "r²SCAN+rVV10": 1.24, "RPBE": 1.02, "rev-vdW-DF2": 1.22, "HSE06": 1.52}, {"member": "a monolayer of WS₂, at 5.7 per nm²", "note": "The added atoms lie on the surface, and break none of its back bonds.", "r²SCAN+rVV10": 1.11, "RPBE": 0.88, "rev-vdW-DF2": 1.08, "HSE06": 1.33}], "agreement": {"margin": 0.03, "all methods": {"on_each_member's_sign": {"agree": 2, "disagree": 0}, "on_each_pair's_order": {"agree": 1, "disagree": 0}}, "RPBE against r²SCAN+rVV10": {"on_each_member's_sign": {"agree": 2, "disagree": 0}, "on_each_pair's_order": {"agree": 1, "disagree": 0}, "mean_difference": -0.225, "mean_absolute_difference_as_percent_of_the_mean_size": 19.1, "mean_absolute_difference_in_changes_between_members_as_percent_of_their_mean_size": 7.7}, "rev-vdW-DF2 against r²SCAN+rVV10": {"on_each_member's_sign": {"agree": 2, "disagree": 0}, "on_each_pair's_order": {"agree": 1, "disagree": 0}, "mean_difference": -0.025, "mean_absolute_difference_as_percent_of_the_mean_size": 2.1, "mean_absolute_difference_in_changes_between_members_as_percent_of_their_mean_size": 7.7}, "HSE06 against r²SCAN+rVV10": {"on_each_member's_sign": {"agree": 2, "disagree": 0}, "on_each_pair's_order": {"agree": 1, "disagree": 0}, "mean_difference": 0.25, "mean_absolute_difference_as_percent_of_the_mean_size": 21.3, "mean_absolute_difference_in_changes_between_members_as_percent_of_their_mean_size": 46.2}}}, {"quantity": "the rise of the vacuum level over the slab's inside, in eV", "methods_and_checks": ["r²SCAN+rVV10, on the lowest structures that a search on learned potentials and DFT's relaxations found. A mean or a change counts from the starting surface. RPBE, rev-vdW-DF2 and HSE06 are single points on the r²SCAN+rVV10 structures and lattice, and of those only rev-vdW-DF2 has dispersion. The cell keeps the untreated lattice, so a modified layer can be strained. Energies have no zero-point, thermal or spin–orbit terms, and none is a barrier. These values haven't been checked against measurements."], "members": [{"member": "a monolayer of MoS₂, at 5.7 per nm²", "r²SCAN+rVV10": 0.64, "RPBE": 0.61, "rev-vdW-DF2": 0.61, "HSE06": 0.72}, {"member": "a monolayer of WS₂, at 5.7 per nm²", "r²SCAN+rVV10": 0.58, "RPBE": 0.55, "rev-vdW-DF2": 0.56, "HSE06": 0.64}], "agreement": {"margin": 0.03, "all methods": {"on_each_member's_sign": {"agree": 2, "disagree": 0}, "on_each_pair's_order": {"agree": 1, "disagree": 0}}, "RPBE against r²SCAN+rVV10": {"on_each_member's_sign": {"agree": 2, "disagree": 0}, "on_each_pair's_order": {"agree": 1, "disagree": 0}, "mean_difference": -0.03, "mean_absolute_difference_as_percent_of_the_mean_size": 4.9, "mean_absolute_difference_in_changes_between_members_as_percent_of_their_mean_size": 0.0}, "rev-vdW-DF2 against r²SCAN+rVV10": {"on_each_member's_sign": {"agree": 2, "disagree": 0}, "on_each_pair's_order": {"agree": 1, "disagree": 0}, "mean_difference": -0.025, "mean_absolute_difference_as_percent_of_the_mean_size": 4.1, "mean_absolute_difference_in_changes_between_members_as_percent_of_their_mean_size": 16.7}, "HSE06 against r²SCAN+rVV10": {"on_each_member's_sign": {"agree": 2, "disagree": 0}, "on_each_pair's_order": {"agree": 1, "disagree": 0}, "mean_difference": 0.07, "mean_absolute_difference_as_percent_of_the_mean_size": 11.5, "mean_absolute_difference_in_changes_between_members_as_percent_of_their_mean_size": 33.3}}}]}